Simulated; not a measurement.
{"formula": "HfVTe4", "space_group": "P2/m", "property": "magnetic moments under pressure", "method": {"name": "r²SCAN+rVV10, from cells of slightly less and more volume with the shape and atoms relaxed, at 0 K", "program": "dft", "known_error": "In our tests of r²SCAN on three strongly magnetic metals, the net moment's fall with pressure was within 12% of the measured one in two of them, but three times too small in YFe₂, and in 29 crystals whose d ln m/d ln V was 1 or more, another meta-GGA found no magnetic order in half, and typically differed by a factor of two in the rest."}, "notes": ["Its molecules, chains or layers are only weakly bound to one another, so the modulus, and any slope per GPa, is rough.", "The values leave out spin–orbit coupling.", "The remaining notes are on the crystal's structure and ground state.", "r²SCAN+rVV10 can give a metal moments that are too large, or that the real one lacks, and can choose the wrong order."], "structure": {"cell": {"a": 6.67, "b": 3.813, "c": 6.641, "beta": 90.1}, "sites": [["Hf", "1a", 0, 0, 0], ["V", "1e", 0.5, 0.5, 0], ["Te", "2m", 0.3444, 0, 0.7459], ["Te", "2n", 0.1754, 0.5, 0.2656]], "relaxed_in": "r²SCAN+rVV10", "starting_structure": "a calculated one, made by putting other elements into a structure from the Materials Project or the Crystallography Open Database and relaxing it with the learned potential PET-OMat"}, "values": {"log_moment_slope_with_log_volume": 0.28, "hydrostatic_bulk_modulus_GPa": 30.0}, "ground_state": {"method": "r²SCAN+rVV10", "program": "dft", "energy_above_hull_meV_per_atom": 66, "magnetic_order": "ferromagnetic"}, "notes_on_the_results": {"notes": ["With 2% less and more volume (steps of 0.02 in ln V), and the shape and atoms relaxed, in the same magnetic order, the pressure changes by +0.66 and −0.54 GPa, which is a bulk modulus of 30.0 GPa. Each 1% of volume changes a by 0.17%, b by 0.17% and c by 0.66%, and the angles too.", "The integral of the spin density's size, which is 0.44 μB per atom, changes by −0.62% when squeezed and by +0.48% when stretched, so d ln m/d ln V is 0.28. The net moment changes by +0.004 and −0.004 μB per formula unit."]}, "run_times": {"this_property": ["r²SCAN+rVV10 relaxation in a fixed cell, 9 runs (6 atoms, 512 k-points, spin-polarised): from 27 s to 70 s (both of those: 3 steps) on 16 vCPUs, summing to 7.2 min."]}}